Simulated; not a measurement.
{"material": "amorphous Si₅₈B₃₃Ti₉ oxide", "nominal_atomic_percent": {"B": 11.64, "O": 64.73, "Si": 20.46, "Ti": 3.17}, "how_its_cells_were_made": "The learned potential PET-MAD-S 1.6 cooled 6 melts of about 102 atoms (starting temperature 4200 to 4500 K) at 110 to 120 K/ps, with its pressure corrected to DFT's, to 45% of their starting temperature, and then to 300 K in a few ps. VASP, in r²SCAN+rVV10 without spin, then relaxed each glass's atoms and volume at 0 K. Springs kept the hot anions from pairing. So fast a quench leaves more disorder than a real glass has, and the composition may really crystallise or unmix.", "cell": "Number 6 of 6. One cell's values scatter about the glass's.", "atoms_in_the_cell": {"B": 12, "O": 66, "Si": 21, "Ti": 3}, "structure": {"method": "A learned potential's quench, last relaxed in r²SCAN+rVV10 by our DFT code.", "cubic_cell_side_angstrom": 11.333, "positions_angstrom": {"B": [[7.65, 0.64, 6.0], [8.46, 7.63, 10.25], [10.28, 3.2, 4.9], [9.03, 7.82, 3.0], [10.22, 7.88, 8.59], [5.94, 9.7, 8.79], [7.96, 5.62, 2.77], [7.06, 6.59, 4.83], [7.91, 5.4, 10.49], [1.85, 11.33, 6.77], [2.22, 8.5, 3.46], [0.55, 11.27, 11.2]], "O": [[8.44, 0.75, 7.12], [5.52, 6.69, 8.11], [9.53, 2.48, 5.76], [8.47, 8.83, 3.79], [7.88, 5.7, 4.28], [1.56, 0.4, 8.02], [8.33, 2.26, 1.9], [4.6, 0.71, 4.32], [11.0, 7.16, 7.74], [10.53, 9.18, 8.94], [10.85, 10.38, 11.25], [10.45, 10.57, 4.33], [4.32, 2.92, 5.56], [3.13, 5.0, 8.86], [7.54, 0.36, 0.28], [6.99, 1.87, 9.57], [2.69, 1.99, 1.91], [5.94, 7.07, 4.17], [5.73, 3.68, 8.0], [6.73, 5.07, 2.22], [8.69, 8.87, 10.81], [1.76, 2.79, 8.86], [10.96, 4.27, 5.4], [10.7, 3.32, 1.06], [3.8, 10.82, 2.1], [9.09, 4.78, 2.39], [8.42, 3.31, 8.01], [6.28, 0.48, 2.43], [0.52, 0.98, 10.31], [6.55, 1.46, 5.93], [2.16, 4.23, 4.87], [3.0, 10.56, 6.61], [7.58, 6.72, 10.74], [2.92, 3.73, 11.12], [8.77, 11.1, 2.52], [8.25, 6.98, 2.33], [6.83, 8.97, 8.01], [11.28, 6.44, 0.89], [6.99, 4.53, 9.99], [1.05, 6.49, 5.62], [1.65, 9.67, 3.88], [9.19, 4.97, 10.67], [1.04, 0.18, 5.7], [4.15, 5.41, 6.14], [10.42, 7.79, 3.04], [9.14, 7.25, 9.11], [4.39, 4.71, 3.56], [10.32, 2.79, 3.6], [5.46, 9.64, 3.74], [0.73, 4.78, 10.14], [5.03, 8.44, 6.14], [3.88, 1.22, 0.01], [0.35, 9.01, 6.03], [1.66, 7.74, 2.51], [10.67, 1.92, 8.12], [7.9, 11.05, 5.03], [8.93, 11.22, 9.57], [4.98, 3.35, 1.37], [3.39, 8.07, 4.09], [2.22, 7.89, 7.5], [1.6, 11.09, 0.72], [7.3, 7.05, 6.13], [6.31, 10.72, 9.55], [4.6, 9.35, 8.72], [6.17, 2.87, 3.72], [0.53, 5.53, 3.25]], "Si": [[6.27, 7.72, 7.14], [5.63, 4.05, 2.7], [7.46, 0.41, 10.04], [9.74, 9.95, 10.16], [0.27, 6.89, 2.4], [9.3, 2.13, 7.31], [2.94, 0.51, 1.19], [0.8, 7.62, 6.72], [5.04, 11.07, 3.12], [7.06, 3.33, 8.89], [5.44, 1.98, 4.87], [2.13, 4.09, 9.75], [8.9, 10.37, 3.95], [7.74, 0.77, 1.81], [3.66, 2.7, 0.75], [3.75, 4.33, 4.99], [4.95, 8.29, 4.42], [0.52, 10.17, 4.92], [0.74, 1.55, 8.82], [9.57, 3.27, 2.25], [0.83, 5.13, 4.77]], "Ti": [[4.63, 5.11, 7.86], [10.79, 4.87, 0.11], [3.56, 9.05, 7.31]]}}, "density": {"method": "The volume that VASP's r²SCAN+rVV10 gave after the learned potential's quench.", "known_error": "It was 4% from the measured density (root mean square) in 45 oxide glasses and dense films.", "g_per_cm3": 2.19}, "thermal_conductivity": {"method": "Calculated by the harmonic theory of Allen and Feldman, in r²SCAN+rVV10 without spin, by our plane-wave PAW DFT code. That relaxed the cell's atoms again at its volume, to 0.003 eV/Å, and found its force constants by perturbation theory, at 500 eV and Γ. They were interpolated to 4×4×4 wavevectors, with the long-ranged forces of the Born charges. A mode's diffusivity sums its couplings to the others by the heat flux, and we gave that sum's delta function a Gaussian's standard deviation of 1.6 meV, which is four spacings of the lower half of the modes. The modes have Bose–Einstein statistics, and the structure is frozen at every temperature. Anharmonicity, the long free paths of sound waves, any electrons' heat and a film's interfaces are left out.", "known_error": "It usually reads low, and it failed its check on films. For about 55 bulk oxide glasses at room temperature, it gave a median 0.8 of the measured value, and 0.65 to 1.1 for eight in ten. About a quarter of those were measured as diffusivities, which we multiplied by our own heat capacities. For 19 oxide and nitride films the median was 0.8 too, but that range was 0.5 to 1.6, and it predicted the changes between one laboratory's films no better than assuming none. In–Zn and In–Ga–Zn oxides read 0.45 to 0.75, and no oxide of Hf or Zr could be checked. Other temperatures are nearly unchecked, and the cold values can be much lower still, as Si₃N₄'s was at 100 K.", "at_300_k_w_per_m_k": 0.781, "along_x_y_and_z_at_300_k_w_per_m_k": [0.823, 0.788, 0.731], "by_temperature_w_per_m_k": {"100 K": 0.426, "150 K": 0.562, "200 K": 0.657, "250 K": 0.727, "300 K": 0.781, "400 K": 0.858, "500 K": 0.909, "600 K": 0.943}}, "dielectric_response": {"method": "Perturbation theory in r²SCAN+rVV10 by our DFT code, on a shifted 2×2×2 mesh, with the ions' part from the harmonic modes at Γ. One soft mode can dominate that part in a cell.", "known_error": "These weren't themselves checked against measurements. In 356 oxide cells both constants were a median 2% above those of a method in VASP, whose static constant erred by about 25% against measured oxides. That one was 1.6 to 1.8 times too high for five of nine films with much La or Zr, and only 0.4 to 0.6 of the four highest measured constants, those of Nb₂O₅, SrTa₂O₆, LaLuO₃ and a bismuth borate.", "electronic_dielectric_constant": 2.28, "static_dielectric_constant": 4.07, "mean_born_charges_e": {"B": 2.3, "O": -1.63, "Si": 3.31, "Ti": 3.58}}, "run_times": ["r²SCAN+rVV10 relaxation, perturbation theory with a field and Allen–Feldman sums in our DFT code (102 atoms): 410 s on 16 vCPUs (AMD EPYC)."]}